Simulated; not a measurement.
{"material": "amorphous Hf₈₀Zr₁₁Mg₉ oxynitride with 35% N", "nominal_atomic_percent": {"Hf": 30.47, "Mg": 3.43, "N": 21.67, "O": 40.24, "Zr": 4.19}, "how_its_cells_were_made": "The learned potential PET-MAD-S 1.6 cooled 6 melts of about 102 atoms (starting temperature 4200 to 4500 K) at 93 to 290 K/ps, with its pressure corrected to DFT's, to 45% of their starting temperature, and then to 300 K in a few ps. VASP, in r²SCAN+rVV10 without spin, then relaxed each glass's atoms and volume at 0 K. Springs kept the hot anions from pairing. So fast a quench leaves more disorder than a real glass has, and the composition may really crystallise or unmix.", "cells": 6, "density": {"method": "The volume that VASP's r²SCAN+rVV10 gave after the learned potential's quench.", "known_error": "It was 4% from the measured density (root mean square) in 45 oxide glasses and dense films.", "g_per_cm3": 9.03}, "thermal_conductivity": {"method": "Calculated by the harmonic theory of Allen and Feldman, in r²SCAN+rVV10 without spin, by our plane-wave PAW DFT code. That relaxed each cell's atoms again at its volume, to 0.003 eV/Å, and found its force constants by perturbation theory, at 500 eV and Γ. They were interpolated to 4×4×4 wavevectors, with the long-ranged forces of the Born charges. A mode's diffusivity sums its couplings to the others by the heat flux, and we gave that sum's delta function a Gaussian's standard deviation of 1.1 to 1.2 meV, which is four spacings of the lower half of the modes. The modes have Bose–Einstein statistics, and the structure is frozen at every temperature. Anharmonicity, the long free paths of sound waves, any electrons' heat and a film's interfaces are left out.", "known_error": "It usually reads low, and it failed its check on films. For about 55 bulk oxide glasses at room temperature, it gave a median 0.8 of the measured value, and 0.65 to 1.1 for eight in ten. About a quarter of those were measured as diffusivities, which we multiplied by our own heat capacities. For 19 oxide and nitride films the median was 0.8 too, but that range was 0.5 to 1.6, and it predicted the changes between one laboratory's films no better than assuming none. In–Zn and In–Ga–Zn oxides read 0.45 to 0.75, and no oxide of Hf or Zr could be checked. Other temperatures are nearly unchecked, and the cold values can be much lower still, as Si₃N₄'s was at 100 K.", "numerical_tests": "In tests on three to fourteen oxide cells each, other k-points, a higher cutoff or HSE06 moved the value at 300 K by under 2%. Twice the atoms moved Al₂O₃'s by 2%, and SiO₂'s by −1 ± 8%. VASP's force constants, with our own sum, agreed within 3% in two cells.", "at_300_k_w_per_m_k": 0.822, "its_standard_error_over_the_cells": 0.01, "by_cell_at_300_k_w_per_m_k": {"1": 0.833, "2": 0.793, "3": 0.833, "4": 0.812, "5": 0.867, "6": 0.795}, "thermal_diffusivity_at_300_k_mm2_per_s": 0.331, "by_temperature_w_per_m_k": {"100 K": 0.412, "150 K": 0.562, "200 K": 0.677, "250 K": 0.761, "300 K": 0.822, "400 K": 0.899, "500 K": 0.941, "600 K": 0.967}}, "minimum_thermal_conductivity": {"method": "Cahill and Pohl's formula, for comparison, with the speeds of sound from Voigt's averages of VASP's r²SCAN+rVV10 elastic constants. For those a learned potential proposed how the ions follow a strain.", "known_error": "For about 75 oxides and nitrides, the value at 300 K was a median 1.0 times the measured one, and 0.7 to 1.6 for eight in ten. Such cells' Young's moduli average about a fifth under the measured ones, so the speeds are probably a tenth low.", "longitudinal_and_transverse_speeds_km_per_s": [4.96, 2.54], "at_300_k_w_per_m_k": 0.92, "at_high_temperature_w_per_m_k": 1.0}, "thermodynamics": {"method": "Our harmonic sums over the same r²SCAN+rVV10 modes of our DFT code, at constant volume.", "known_error": "They weren't checked against measurements. They leave out anharmonicity, expansion, the glass transition and the configurational entropy.", "heat_capacity_j_per_g_k": {"100 K": 0.118, "150 K": 0.173, "200 K": 0.217, "250 K": 0.251, "300 K": 0.275, "400 K": 0.307, "500 K": 0.325, "600 K": 0.335}, "vibrational_entropy_at_300_k_j_per_k_and_mole_of_atoms": 20.4, "zero_point_energy_mev_per_atom": 67.6}, "vibrations": {"method": "Our sums over the same harmonic r²SCAN+rVV10 modes and Allen–Feldman diffusivities of our DFT code, with the cells pooled. A participation ratio is 1 where all atoms share a mode's energy equally.", "known_error": "They weren't checked against measurements. In four cells of various glasses, VASP's wavenumbers agreed within about 5 cm⁻¹ (root mean square). So small a cell describes the lowest band poorly, and overstates a localised mode's participation ratio.", "columns": ["per cent of the modes", "their mean diffusivity in mm²/s", "per cent of the conductivity at 300 K", "their mean participation ratio at Γ", "per cent of the infrared intensity at Γ, by the Born charges of every cell"], "by_wavenumber_per_cm": {"0 to 50": [1.9, 0.815, 6.0, 0.17, 0.2], "50 to 100": [8.5, 0.466, 15.6, 0.24, 0.9], "100 to 150": [10.9, 0.385, 16.3, 0.26, 1.5], "150 to 200": [9.0, 0.338, 11.5, 0.31, 2.6], "200 to 250": [7.8, 0.262, 7.5, 0.33, 5.9], "250 to 300": [6.4, 0.236, 5.3, 0.29, 10.6], "300 to 350": [6.3, 0.273, 5.6, 0.29, 13.6], "350 to 400": [6.4, 0.302, 6.0, 0.29, 13.3], "400 to 450": [6.7, 0.317, 6.1, 0.31, 12.7], "450 to 500": [7.0, 0.311, 5.7, 0.3, 12.5], "500 to 550": [6.7, 0.282, 4.6, 0.28, 9.0], "550 to 600": [6.1, 0.271, 3.6, 0.28, 7.0], "600 to 650": [4.3, 0.253, 2.2, 0.26, 3.8], "650 to 700": [3.5, 0.275, 1.7, 0.25, 1.9], "700 to 750": [3.7, 0.262, 1.6, 0.21, 1.8], "750 to 800": [2.8, 0.194, 0.8, 0.15, 1.3], "800 to 850": [1.5, 0.08, 0.2, 0.08, 0.9], "850 to 900": [0.4, 0.039, 0.0, 0.03, 0.4], "950 to 1000": [0.1, 0.017, 0.0, 0.01, 0.1]}}, "dielectric_response": {"method": "Perturbation theory in r²SCAN+rVV10 by our DFT code, on a shifted 2×2×2 mesh, with the ions' part from the harmonic modes at Γ. One soft mode can dominate that part in a cell, so these are medians over every cell.", "known_error": "These weren't themselves checked against measurements. In 356 oxide cells both constants were a median 2% above those of a method in VASP, whose static constant erred by about 25% against measured oxides. That one was 1.6 to 1.8 times too high for five of nine films with much La or Zr, and only 0.4 to 0.6 of the four highest measured constants, those of Nb₂O₅, SrTa₂O₆, LaLuO₃ and a bismuth borate.", "electronic_dielectric_constant": 5.42, "static_dielectric_constant": 25.4, "mean_born_charges_e": {"Hf": 4.87, "Mg": 2.25, "N": -3.25, "O": -2.64, "Zr": 4.96}}, "notes_on_the_results": {"remarks": ["1 of the 6 melts showed Bragg peaks at first, and ended amorphous only when cooled again, faster."]}, "run_times": ["r²SCAN+rVV10 relaxation, perturbation theory with a field and Allen–Feldman sums in our DFT code, 6 runs (100 to 103 atoms): 751 to 1,005 s each on 16 vCPUs (AMD EPYC, Intel Xeon)."]}